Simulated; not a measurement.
{"formula": "CrPSe3", "space_group": "P-1", "property": "orbital make-up of the electronic states", "method": {"name": "r²SCAN+rVV10, with Löwdin's projections of the states", "program": "our DFT code", "known_error": "In our tests on 61 crystals, our DFT code and VASP agreed within 0.05 eV on a centre and 1 point on a share nine times in ten, but another choice of orbitals often changes a share by 10 to 60% of itself, and typically moves a centre by 0.1 eV, or by 0.3 for an early metal's d and 0.7 for a metal's p."}, "notes": ["Our DFT code projects the states on free atoms' orbitals, made orthogonal by Löwdin's method, and our own script averages over energy, so counts and shares are approximate.", "A shell's centre is the mean energy of the middle 80% of its filled states, over all its element's atoms, and its marks are the means around their 10% and 90% points. Its count includes its share of the bonds, so a formally empty shell has one too.", "Energies are from the valence-band top, and states are counted down to −17 eV. A shell may have gaps between its marks, so its centre is a mean and needn't be a level. Weight in a distant band can pull a mark far out, and the centre too.", "The shares of the highest filled and the lowest empty state are means over any states that are degenerate with them. Those within 0.3 eV can differ, since a flatter band nearby can outweigh that state.", "The rest of the states lies in shells that aren't named, such as most elements' outer s, or in no orbital, as between the atoms. Most metals' empty p shells aren't projected on, so their neighbours' counts and shares take in part of that weight.", "These states are calculated without spin–orbit coupling, which would split Se 4p.", "The remaining notes are on the crystal's structure and ground state.", "Without a U, the gap in r²SCAN+rVV10 of a compound with moments on an open d shell can be several times too narrow.", "r²SCAN+rVV10 can choose the wrong magnetic order, or give one to a crystal that really has none."], "caution": "The crystal's structure or ground state is in some doubt; see the notes after the results.", "structure": {"cell": {"a": 6.213, "b": 7.341, "c": 9.872, "alpha": 80, "beta": 89.11, "gamma": 88.53}, "sites": [["Cr", "2i", 0.2427, 0.0675, 0.4084], ["Cr", "2i", 0.243, 0.4003, 0.0775], ["P", "2i", 0.2425, 0.9354, 0.8383], ["P", "2i", 0.2552, 0.6967, 0.7238], ["Se", "2i", 0.0724, 0.7132, 0.0333], ["Se", "2i", 0.0761, 0.1208, 0.6287], ["Se", "2i", 0.079, 0.3848, 0.3171], ["Se", "2i", 0.3791, 0.0629, 0.1615], ["Se", "2i", 0.4313, 0.4452, 0.8367], ["Se", "2i", 0.4319, 0.7617, 0.5208]], "relaxed_in": "r²SCAN+rVV10", "starting_structure": "a calculated one from the Open Quantum Materials Database"}, "values": {"filled_shells": {"Cr 3d": {"electrons_per_atom": 4.8, "centre_eV": -2.72, "lower_mark_eV": -5.2, "upper_mark_eV": -1.5}, "P 3p": {"electrons_per_atom": 3.0, "centre_eV": null, "lower_mark_eV": null, "upper_mark_eV": -2.5}, "Se 4p": {"electrons_per_atom": 4.4, "centre_eV": -3.65, "lower_mark_eV": -6.7, "upper_mark_eV": -1.5}}, "shares_within_0.3_eV_of_the_valence_band_top_percent": {"Se 4p": 62, "Cr 3d": 18, "P 3p": 7, "the rest": 13}, "shares_within_0.3_eV_of_the_conduction_band_bottom_percent": {"Cr 3d": 46, "Se 4p": 33, "P 3p": 11, "the rest": 11}, "shares_of_the_highest_filled_state_percent": {"Se 4p": 67, "Cr 3d": 13, "P 3p": 4, "the rest": 16}, "shares_of_the_lowest_empty_state_percent": {"Cr 3d": 51, "Se 4p": 22, "P 3p": 14, "the rest": 13}, "other_spins_edge_below_the_valence_band_top_eV": 0.26, "other_spins_edge_above_the_conduction_band_bottom_eV": 0.41, "top_and_bottom_have_opposite_spins": false}, "ground_state": {"method": "r²SCAN+rVV10", "program": "our DFT code", "energy_above_hull_meV_per_atom": 24, "magnetic_order": "ferromagnetic"}, "notes_on_the_results": {"notes": ["Part of P 3p lies far down, among the s bands, which pull its lower mark down to −13.9 eV, and can pull its centre too, which comes out at −6.35 eV, so neither is given as a value.", "The remaining notes are on the crystal's structure and ground state.", "The crystal's relaxation began in space group R-3 with 10 atoms in the primitive cell, and didn't keep that symmetry.", "The gap depends on the magnetic order: on the k-points of the final runs in r²SCAN+rVV10, an order with opposed spins at +18.6 meV per Cr has a gap about 0.5 eV wider than the given order's."]}, "run_times": {"this_property": ["Our DFT code, r²SCAN+rVV10 single point with density of states (40 atoms, 48 k-points, 252-point k-mesh for the density of states, spin-polarised): 17 min on 16 vCPUs (Intel Xeon)."]}}